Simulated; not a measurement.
{"formula": "Ni6Zn5Si", "space_group": "Immm", "property": "electric field gradients and quadrupole couplings", "method": {"name": "r²SCAN", "program": "our DFT code", "known_error": "In our tests on 74 crystals, 83 quadrupole couplings of various elements lay typically 10% from the measured ones, and within 25% four times in five, though small ones can be far off."}, "notes": ["The gradients are for atoms at rest. Vzz is the tensor's principal value of largest size. A coupling is the size of eQVzz/h, for the isotope's tabulated quadrupole moment Q (Stone, IAEA, INDC(NDS)-0833, 2021). A site's number counts its element's sites in the structure's order."], "caution": "Some of these results are doubtful; see the notes after them.", "structure": {"cell": {"a": 3.785, "b": 6.46, "c": 11.237}, "sites": [["Ni", "4g", 0, 0.2799, 0], ["Ni", "8l", 0, 0.2354, 0.3389], ["Zn", "2b", 0, 0.5, 0.5], ["Zn", "4i", 0, 0, 0.1588], ["Zn", "4j", 0.5, 0, 0.3197], ["Si", "2c", 0.5, 0.5, 0]], "relaxed_in": "r²SCAN", "starting_structure": "a calculated one from the Alexandria database"}, "values": {"sites": {"Ni1": {"Vzz_1e21_V_per_m2": -1.91, "asymmetry": 0.2, "isotope": "61Ni", "quadrupole_coupling_size_MHz": 7.5, "highest_NQR_line_MHz": 3.77}, "Ni2": {"Vzz_1e21_V_per_m2": 1.53, "asymmetry": 0.61, "isotope": "61Ni", "quadrupole_coupling_size_MHz": 5.98, "highest_NQR_line_MHz": 3.17}, "Zn1": {"Vzz_1e21_V_per_m2": 1.72, "asymmetry": 0.58, "Vzz_axis": "along a", "isotope": "67Zn", "quadrupole_coupling_size_MHz": 5.07, "highest_NQR_line_MHz": 1.44}, "Zn2": {"Vzz_1e21_V_per_m2": -1.81, "asymmetry": 0.02, "Vzz_axis": "along b", "isotope": "67Zn", "quadrupole_coupling_size_MHz": 5.34, "highest_NQR_line_MHz": 1.6}, "Zn3": {"Vzz_1e21_V_per_m2": -1.88, "asymmetry": 0.79, "Vzz_axis": "along b", "isotope": "67Zn", "quadrupole_coupling_size_MHz": 5.54, "highest_NQR_line_MHz": 1.52}, "Si": {"Vzz_1e21_V_per_m2": -0.92, "asymmetry": 0.51}}}, "ground_state": {"method": "r²SCAN", "program": "our DFT code", "energy_above_hull_meV_per_atom": 0, "magnetic_order": "none"}, "notes_on_the_results": {"notes": ["The gradient at Ni1 and Ni2 is less sure than the known error says. In our repeats of gradients over 0.3 × 10²¹ V/m² that passed our other checks, our DFT code's and VASP's sizes differed by over a quarter at 17 of 48 sites of Ni and 12 of 44 of Ir, against 4% of all others.", "At Ni1, Ni2 and Si, a coarser mesh of k-points may change the gradient by up to a quarter, or by 0.04 × 10²¹ V/m² where it is small."]}, "run_times": {"this_property": ["Our DFT code, r²SCAN single point with electric field gradients, 2 runs (12 atoms): 18 s (800 k-points) and 28 s (1,536 k-points) on 16 vCPUs (AMD EPYC)."]}}